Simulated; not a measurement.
{"formula": "FeSb(PO4)2", "space_group": "P2_1/m", "property": "band gap", "method": {"name": "HSE06, without phonons or spin–orbit coupling, but for the values that name the coupling", "program": "dft", "known_error": "In our tests on 44 magnetic insulators of 3d metals, HSE06 missed the measured gap, mostly an edge of absorption, by 0.7 eV on average, and was usually too wide."}, "notes": ["Whether the gap is direct is judged in the zone of the magnetic cell, which is twice as large as the crystal's primitive cell and folds its bands.", "Excitations within a partly filled d shell can absorb light far below this gap.", "That is with the moments along c, and is only an estimate, since a magnet's band edges may be other states in the two methods.", "The remaining notes are on the crystal's structure and ground state.", "r²SCAN+U+rVV10 can choose the wrong magnetic order, or give one to a crystal that really has none."], "caution": "The crystal's structure or ground state is in some doubt; see the notes after the results.", "values": {"band_gap_eV": 2.92, "gap_type": "indirect, but nearly direct", "least_direct_gap_eV": 2.94, "band_gap_with_spin_orbit_eV": 2.91, "sizes_of_the_largest_moments_within_atomic_spheres_μB": {"Fe": 3.98, "O": 0.11}}, "structure": {"cell": {"a": 4.86, "b": 6.319, "c": 9.874, "beta": 99.29}, "sites": [["Fe", "2e", 0.1522, 0.25, 0.2087], ["Sb", "2e", 0.2713, 0.25, 0.6723], ["P", "2e", 0.7583, 0.25, 0.3966], ["P", "2e", 0.854, 0.25, 0.8918], ["O", "2e", 0.1538, 0.25, 0.8553], ["O", "2e", 0.442, 0.25, 0.3724], ["O", "2e", 0.8603, 0.25, 0.5501], ["O", "2e", 0.8852, 0.25, 0.0479], ["O", "4f", 0.1166, 0.5678, 0.6798], ["O", "4f", 0.3025, 0.55, 0.1694]], "relaxed_in": "r²SCAN+U+rVV10 (U = 2.5 eV on Fe)", "starting_structure": "a calculated one from the Materials Project"}, "ground_state": {"method": "r²SCAN+U+rVV10", "program": "dft", "energy_above_hull_meV_per_atom": 44, "band_gap_eV": 2.08, "band_gap_with_spin_orbit_eV": 2.07, "magnetic_order": "antiferromagnetic"}, "notes_on_the_results": {"notes": ["The gap with spin–orbit coupling is HSE06's, less the 0.01 eV that the coupling takes from the gap in r²SCAN+U+rVV10 on this structure.", "The remaining notes are on the crystal's structure and ground state.", "The crystal's relaxation moved far from the starting structure.", "The crystal's strongest bonds, judged by their lengths, formed layers before its relaxation, and now form a three-dimensional network."]}, "run_times": {"this_property": ["HSE06 single point with band energies (48 atoms, 20 k-points, bands at 7 k-points, spin-polarised): 1.8 min on 32 vCPUs (AMD EPYC)."]}}